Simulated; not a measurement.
{"property": "capture of carriers at a defect's level", "host": "monoclinic HfO₂", "formula": "HfO2", "space_group": "P2_1/c", "defect": "W on a site of Hf next to a vacancy of Hf", "symbol": "W_Hf–v_Hf", "level": "(+2/+1)", "series": ["Capture at the levels of W_Hf–v_Hf in monoclinic HfO₂", "Capture at the (+2/+1) level of W_Hf in monoclinic HfO₂, alone and with a neighbouring defect", "Capture at the (+2/+1) level of v_Hf in monoclinic HfO₂, alone and with a neighbouring defect"], "method": "Every value is calculated by DFT, and not measured, in our plane-wave PAW DFT code. Each is under its method's name: the screened hybrid HSE06; DD-r²SCAN, which is r²SCAN with a share of 1/ε∞ = 0.22 of unscreened exact exchange; the middle-range hybrid HISS; or plain r²SCAN, whose gap is too narrow. The cell has 144 sites, on r²SCAN's lattice, with one mean-value k-point and smooth cutoffs centred on 510 eV (HSE06 and HISS) and 540 eV (DD-r²SCAN and r²SCAN). Each charge's start came from a search of many sites, shapes and spins in r²SCAN and HSE06, on an earlier build. HSE06 relaxed those starts. To find two states that a downhill path joins, one charge's structure is then given the other charge and relaxed. Each method relaxed both states at those spins, and followed each along the line through the minima, with closed shells kept unpolarised. Lower electronic states were searched for at both minima's structures, and not at the other points. The points take a looser SCF tolerance than the default, which moved a test's energy by under 0.2 meV. Where the carrier leaves its orbital on the defect, the difference of the two curves is extended as a straight line. Levels have Kumagai and Oba's correction (Phys. Rev. B 89, 195205), and count from that method's own band edges. The ions beyond the cell are added, as a second vibration that a point charge displaces, to the relaxation energies, Huang–Rhys factors, light, barriers and cross-sections. Cross-sections follow Alkauskas, Yan and Van de Walle (Phys. Rev. B 90, 075202), on each method's anharmonic curves. All take HSE06's electron–phonon coupling with the bands within 26 meV of the edge, uncorrected for the cell's charge, and a point charge's Sommerfeld factor at HSE06's harmonic mean mass. That analysis is by our own code. There is no spin–orbit coupling, dispersion term, vibrational entropy or narrowing of the gap by vibrations.", "lab_check": {"result": "This kind missed most of the marks that were set before it was compared with measurements. Only its levels passed. The figures are HSE06's, mostly for Si, Ge and GaN, and no gate oxide or silicon nitride was checked.", "levels": "Passed in HSE06 and DD-r²SCAN, and missed in the other two. 55 of 57 were found, and missed by 0.13 eV on average (10% of the gap), and by up to 0.67. DD-r²SCAN's missed by 0.13, HISS's by 0.18 and r²SCAN's by 0.28. Differences within a host missed by 0.14 eV, which is 90% of their mean size, though those over 0.2 eV had the right sign in 93% of pairs. The only three in oxides (Ga₂O₃ and ZnO) were all about 0.4 eV too shallow (34 to 71% of their depth). HSE06's gaps of GaN and AlN are 8% too narrow, and the other hybrids' 5 to 16% too wide. Oxides' gaps may be further off.", "relaxation_energies": "Missed. 20 were too large by 0.17 eV on average (53% of the measured mean), as an offset and not a factor, and the other hybrids' were larger still. In GaN about 0.07 eV of that comes from how the measured ones are defined. Changes within a host were good to 28%, and those over 0.1 eV had the right sign in 96% of pairs. Ten phonon energies were 37% too low, largely as they leave out the ions beyond the cell.", "light": "Missed. All 16 energies were too low, by 0.45 eV on average (17%; DD-r²SCAN's missed by 12% and HISS's by 11%) and by up to 1.3 in ZnO, though changes over 0.2 eV within a host all had the right sign. Ten widths in GaN were within 11% on average, but their order was unreliable.", "cross_sections": "Missed badly. 30 of 44 got a value. The 16 that release under three times their relaxation energy were off by a median factor of 10, and by up to 10⁵. The other 14 were off by a median factor of about 6,000, and by up to 10¹⁰ or more, nearly all too low, as were all 7 at attractive centres.", "barriers": "Missed. The cross-sections' own had a value for only 11, which missed by 0.02 eV on average, or as much as their size. Of the 16 classical barriers on the curves, 8 were under 0.1 eV, and the rest were 0.12 to 2.3 eV. So a high barrier or a small cross-section here doesn't show that the real capture is slow."}, "known_error": "A random sample, of 69 levels of 25 defects, was repeated in HSE06 in a cell about twice as large, at one k-point. In gaps over 2 eV the levels moved by 0.3% of the gap on average, the relaxation energies by 1.5% of their mean and the barriers by 5% of theirs. In narrower gaps those were 1.3%, 7% and 27%, the last mostly in a few cases. Cross-sections typically moved under twofold, but at worst by over 10⁵ (in Ge). By the later, fuller set of those repeats, about one in nine distances between the minima, and one in seven Huang–Rhys factors, moved by 10% or more. Searching 26 crossings in all coordinates changed their barriers by about 20% of their mean, and lowered 5 by over 0.1 eV. In a small cell, VASP's HSE06 repeated 172 sums of the two relaxation energies to 0.3% of their mean in the wider gaps, and to 0.5% in the narrower. In one more it ended in another electronic state, and was 55% higher. A barrier that rests on an extended curve is rough. Searching 61 defects again, with three times the random moves, found a lower state at 7 of their 183 stable charges (4%).", "definitions": "Q is the mass-weighted distance along the straight line from the higher charge's minimum (x = 0) to the lower's (x = 1). A charge's relaxation energy is its energy at the other's structure above its own minimum. Its phonon energy is from the cell's curvature along Q about that minimum, and its Huang–Rhys factor counts the phonons in its relaxation. A barrier on the curves is the least classical energy at which the two states meet, with the carrier at its band's edge. Tunnelling or a crossing off the line can make a real activation energy far lower, and a repulsive centre's field adds to it. Marcus's is (released − λ)²/4λ, for the mean relaxation energy λ, where the two are within twofold. A capture is inverted if it releases more than the final charge's relaxation energy. Light's energies are vertical ones, between the level and that band's edge. They're given where they lie in the gap and both charges keep the carrier on the defect, and don't show that it glows. A width is at half height, for a Gaussian. It takes one vibration along the line for all those in the cell, and so is narrower than they would give wherever soft and stiff ones both take part. A cross-section is for direct capture by many phonons alone, into one final structure, and is the coefficient over √(3kT/m), with the density-of-states mass. It leaves out capture through excited or hydrogen-like states, other vibrations, Auger capture and light, so a real one can be far larger. The carrier is taken to be in its band, though many oxides trap holes by themselves. A host's atom between the sites, with an empty site beside it, has sometimes just swung aside by about 1 Å, with its bonds whole. A small v is a vacancy.", "notes_with_values_in_HSE06_unless_they_name_another_method": ["In this host HSE06 traps a hole with no defect, about 0.11 eV from its band's edge. So a defect binds one only by as much as its level is deeper than that.", "Some of these results are doubtful; see the notes after them."], "band_gap_eV": {"HSE06": 5.72, "DD-r²SCAN": 6.58, "HISS": 6.58, "r²SCAN": 4.59}, "level_above_valence_band_eV": {"HSE06": 0.91, "DD-r²SCAN": 1.42, "HISS": 1.5, "r²SCAN": 0.17}, "distance_between_the_minima_u½Å": {"HSE06": 3.8, "DD-r²SCAN": 3.73, "HISS": 3.69, "r²SCAN": 3.67}, "longest_move_of_an_atom_Å": {"HSE06": 0.29, "DD-r²SCAN": 0.27, "HISS": 0.26, "r²SCAN": 0.28}, "part_of_each_relaxation_energy_from_ions_beyond_the_cell_eV": 0.28, "states": [{"charge": 2, "net_spin_μB": 2, "structure_in_HSE06": "One O lies between the sites, with 1 O at 1.30 Å and 2 Hf at 2.38 to 2.88 Å. One W lies on a 7-fold site of Hf, with 7 O at 1.86 to 2.27 Å. A 7-fold site of Hf is empty, 1.89 Å from the O and 3.35 Å from the W. A 3-fold site of O is empty, 1.05 Å from the O and 5.25 Å from the W. The two empty sites are 2.04 Å apart. Those two atoms are 5.22 Å apart.", "relaxation_is_a_rough_one_from_an_extended_curve_in": "HSE06 and r²SCAN", "relaxation_energy_eV": {"HSE06": 1.43, "DD-r²SCAN": 1.49, "HISS": 1.61, "r²SCAN": 1.15}, "phonon_energy_meV": {"HSE06": 27, "DD-r²SCAN": 28, "HISS": 29, "r²SCAN": 25}, "Huang_Rhys_factor": {"HSE06": 45.0, "DD-r²SCAN": 46.0, "HISS": 49.0, "r²SCAN": 38.0}}, {"charge": 1, "net_spin_μB": 1, "structure_in_HSE06": "One O lies between the sites, with 1 O at 1.30 Å and 1 Hf at 2.35 Å. One W lies on a 7-fold site of Hf, with 7 O at 1.85 to 2.26 Å. A 7-fold site of Hf is empty, 1.91 Å from the O and 3.35 Å from the W. A 3-fold site of O is empty, 1.00 Å from the O and 5.25 Å from the W. The two empty sites are 2.04 Å apart. Those two atoms are 5.25 Å apart.", "relaxation_energy_eV": {"HSE06": 1.65, "DD-r²SCAN": 1.67, "HISS": 1.72, "r²SCAN": 1.42}, "phonon_energy_meV": {"HSE06": 28, "DD-r²SCAN": 29, "HISS": 30, "r²SCAN": 28}, "Huang_Rhys_factor": {"HSE06": 52.0, "DD-r²SCAN": 51.0, "HISS": 50.0, "r²SCAN": 45.0}}], "electron_capture": {"reaction": "W_Hf–v_Hf(+2) + e⁻ → W_Hf–v_Hf(+1)", "centre": "attractive", "energy_released_eV": {"HSE06": 4.81, "DD-r²SCAN": 5.16, "HISS": 5.08, "r²SCAN": 4.41}, "barrier_rests_on_an_extended_curve_in": "HSE06, DD-r²SCAN, HISS and r²SCAN", "Marcus's_barrier_eV": {"HSE06": 1.74, "DD-r²SCAN": 2.03, "HISS": 1.76, "r²SCAN": 1.89}, "emitted_light_eV": {"HSE06": 3.16, "DD-r²SCAN": 3.49, "HISS": 3.36, "r²SCAN": 2.99}, "its_width_at_0_K_eV": {"HSE06": 0.59, "DD-r²SCAN": 0.59, "HISS": 0.6, "r²SCAN": 0.51}, "doubts_on_the_cross_section": "An attractive centre often captures much faster through its hydrogen-like states.", "direct_multiphonon_cross_section_at_300_K_cm²": {"HSE06": "under 1e-24", "DD-r²SCAN": "under 1e-24", "HISS": "under 1e-24", "r²SCAN": "under 1e-24"}, "in_HSE06": {"coupling_eV_per_u½Å": 0.0099, "coupling_taken_at": "W_Hf–v_Hf(+2)", "Sommerfeld_factor_at_300_K": 21.0}}, "hole_capture": {"reaction": "W_Hf–v_Hf(+1) + h⁺ → W_Hf–v_Hf(+2)", "centre": "repulsive", "energy_released_eV": {"HSE06": 0.91, "DD-r²SCAN": 1.42, "HISS": 1.5, "r²SCAN": 0.17}, "barrier_rests_on_an_extended_curve_in": "HSE06 and r²SCAN", "barrier_on_the_curves_eV": {"HSE06": 0.06, "DD-r²SCAN": 0.0, "HISS": 0.0}, "Marcus's_barrier_eV": {"HSE06": 0.07, "DD-r²SCAN": 0.0, "HISS": 0.0, "r²SCAN": 0.24}, "absorbed_light_that_frees_the_carrier_eV": {"HSE06": 2.56, "DD-r²SCAN": 3.09, "HISS": 3.21, "r²SCAN": 1.6}, "direct_multiphonon_cross_section_at_300_K_cm²": {"HSE06": 2.2e-18, "DD-r²SCAN": 1.8e-17, "HISS": 1.5e-17, "r²SCAN": 2e-21}, "its_range_among_the_hybrids_in_decades": 0.9, "in_HSE06": {"coupling_eV_per_u½Å": 0.016, "coupling_taken_at": "W_Hf–v_Hf(+2)", "Sommerfeld_factor_at_300_K": 0.0014, "coefficient_at_300_K_cm³_per_s": 1.4e-11, "cross_section_cm²": {"150 K": 1.7e-19, "450 K": 7.2e-18}, "its_activation_energy_near_300_K_eV": 0.08}}, "agreement_between_methods": {"the_level_lies": {"in the gap's lower half": "HSE06, DD-r²SCAN, HISS and r²SCAN"}, "the_lower_barrier_on_the_curves_is": {"the hole's": "HSE06, DD-r²SCAN, HISS and r²SCAN"}, "the_electron's_capture_is": {"inverted": "HSE06, DD-r²SCAN, HISS and r²SCAN"}, "the_hole's_capture_is": {"not inverted": "HSE06, DD-r²SCAN, HISS and r²SCAN"}, "range_of_λ_among_the_hybrids_as_percent_of_its_mean": 8}, "atoms_in_HSE06": {"orbital_that_takes_the_carrier": "By Löwdin's projections at x = 0.5 and one k-point, which can make like atoms differ, it has 68% on O10 (mostly p) and 16% on O14 (mostly p), and 5% on the half of the atoms that is furthest from the defect.", "bonds_and_near_distances_that_change_most_Å_from_+2_to_+1": ["O10–O14 2.21 → 2.51", "O6–O10 3.546 → 3.304", "O16–Hf4 2.132 → 2.312", "O3–O10 3.344 → 3.191", "O12–O10 4.478 → 4.336", "Hf3–O10 2.104 → 1.968", "Hf4–O10 2.065 → 1.931", "Hf3–O13 2.081 → 2.203", "O14–Hf5 2.199 → 2.111", "Hf3–O15 2.158 → 2.242"], "shortest_distances_between_a_vacancy's_neighbours_Å": ["O–O 1.30 → 1.30 (2.79 in the perfect crystal)", "O–O 2.56 → 2.57 (2.65 in the perfect crystal)", "O–O 2.60 → 2.61 (2.57 in the perfect crystal)", "O–O 2.69 → 2.71 (2.53 in the perfect crystal)", "O–O 2.79 → 2.87 (2.83 in the perfect crystal)", "O–O 2.84 → 2.85 (2.57 in the perfect crystal)"], "columns": "atom | place at x = 0, in Å from the defect's middle | move to x = 1, in Å | moments at x = 0 and 1, in μB | Bader charges likewise", "nearest_atoms": ["O1 | 1.01 1.42 0.52 | 0.01 0.03 -0.04 | 0.52 0.50 | -0.34 -0.36", "W1 | -2.19 -2.65 -0.20 | 0.00 0.00 0.00 | 0.00 0.00 | 3.23 3.23", "O2 | 0.97 0.86 1.69 | 0.03 0.06 -0.03 | 0.39 0.41 | -0.47 -0.46", "O3 | -0.81 -1.80 -1.12 | -0.01 -0.01 0.00 | 0.00 0.00 | -1.17 -1.16", "O4 | -3.37 -1.34 0.42 | -0.01 0.00 0.00 | 0.00 0.00 | -1.22 -1.23", "O5 | -3.77 -3.78 -0.49 | 0.00 0.00 0.00 | 0.00 0.00 | -1.28 -1.28", "O6 | -1.29 -1.83 1.40 | -0.02 -0.01 0.01 | 0.00 0.00 | -1.26 -1.26", "O7 | -1.62 -4.14 1.03 | 0.00 -0.01 -0.01 | 0.00 0.00 | -1.31 -1.31", "O8 | -2.97 -2.04 -2.00 | -0.01 0.00 0.00 | 0.00 0.00 | -1.29 -1.29", "Hf1 | 3.02 2.49 -0.17 | 0.00 -0.01 -0.01 | 0.01 0.01 | 2.75 2.75", "O9 | -1.19 -4.28 -1.42 | -0.01 0.00 0.00 | 0.00 0.00 | -1.37 -1.37", "Hf2 | 0.34 2.06 -2.52 | -0.01 0.00 0.00 | 0.00 0.00 | 2.75 2.75", "O10 | 2.06 -1.16 0.46 | -0.23 -0.14 0.10 | 0.76 0.01 | -0.82 -1.27", "O11 | -1.08 1.00 -1.52 | -0.01 0.00 -0.01 | 0.01 0.01 | -1.35 -1.35", "O12 | -1.70 1.09 1.37 | 0.01 -0.01 0.00 | 0.00 0.00 | -1.35 -1.35", "Hf3 | 2.56 -0.58 2.42 | -0.01 -0.08 -0.14 | 0.01 0.01 | 2.76 2.74", "O13 | 3.13 0.90 3.77 | 0.00 -0.01 -0.03 | 0.00 0.00 | -1.40 -1.41", "Hf4 | 2.94 -2.85 -0.34 | -0.07 0.13 0.10 | 0.01 0.00 | 2.77 2.74", "O14 | 4.00 -1.68 1.39 | 0.16 -0.01 0.04 | 0.18 0.00 | -1.30 -1.39", "O15 | 3.60 -1.62 4.00 | 0.00 -0.02 0.00 | 0.00 0.00 | -1.41 -1.41", "O16 | 4.01 -4.30 -1.48 | 0.01 -0.01 0.01 | 0.00 0.00 | -1.40 -1.41", "Hf5 | 4.71 -3.20 2.81 | 0.01 0.02 0.01 | 0.01 0.00 | 2.77 2.77"]}, "curves_in_HSE06": {"columns": "x | Q in u½Å | the cell's energy in eV above its own minimum, of W_Hf–v_Hf(+2) | of W_Hf–v_Hf(+1). Brackets mark a point that the curve leaves out, as one charge's electrons are changing their state there or before it, and a dash one that wasn't obtained.", "points": ["-1.38 | -5.26 | 2.599 | –", "-1.02 | -3.88 | 1.402 | –", "-0.67 | -2.56 | 0.605 | –", "-0.34 | -1.28 | 0.148 | (2.211)", "0.00 | 0.00 | 0.000 | 1.370", "0.25 | 0.95 | 0.079 | 0.777", "0.50 | 1.90 | 0.307 | 0.348", "0.75 | 2.85 | 0.659 | 0.087", "1.00 | 3.80 | (1.030) | 0.000", "1.32 | 5.01 | (1.235) | 0.142", "1.65 | 6.28 | – | 0.601", "1.99 | 7.58 | – | 1.400", "2.35 | 8.95 | – | 2.598"]}, "host_crystal": {"primitive_cell_Å": ["5.1136 0.0000 -0.0068", "0.0000 5.1816 0.0000", "-0.8647 0.0000 5.2237"], "supercell_matrix": [[-1, 2, -1], [1, 2, 1], [2, -1, -1]], "nearest_image_Å": 12.4, "means_over_directions_in_r²SCAN": {"optical_permittivity": 4.55, "static_permittivity": 17.6, "mean_longitudinal_optical_phonon_meV": 83}, "masses_of_one_band_and_valley_in_HSE06": {"electron": {"density_of_states": 1.6, "harmonic_mean": 1.3}, "hole": {"density_of_states": 3.1, "harmonic_mean": 2.7}}}, "notes_on_the_results": {"notes_with_values_in_HSE06_unless_they_name_another_method": ["The search for starts, in HSE06 or r²SCAN, met a state a little under its own lowest W_Hf–v_Hf(+2), at this charge or another, in which the host had rearranged further or another defect had formed. That state wasn't taken as a start.", "In the search for starts this pair at +2 lay above its separated parts at every Fermi level, so there it isn't bound, and would last only while they can't move."]}, "run_times": ["HSE06 relaxation and search for lower electronic states in our DFT code, 3 runs (143 atoms): 40 to 65 s each on one H100.", "HSE06 in our DFT code: both charges' relaxations, the points of both curves, and the searches for lower electronic states (143 atoms): 297 s on one H100.", "HSE06 relaxation of the perfect supercell, and band edges in the primitive cell, in our DFT code (144 atoms): 19 s on one H200.", "HSE06 electron–phonon couplings with the band edges in our DFT code (143 atoms): 144 s on one H100.", "DD-r²SCAN in our DFT code: both charges' relaxations, the points of both curves, and the searches for lower electronic states (143 atoms): 386 s on one H100.", "DD-r²SCAN relaxation of the perfect supercell, and band edges in the primitive cell, in our DFT code (144 atoms): 17 s on one H200.", "HISS in our DFT code: both charges' relaxations, the points of both curves, and the searches for lower electronic states (143 atoms): 421 s on one H100.", "HISS relaxation of the perfect supercell, and band edges in the primitive cell, in our DFT code (144 atoms): 49 s on one H200.", "r²SCAN in our DFT code: both charges' relaxations, the points of both curves, and the searches for lower electronic states (143 atoms): 1,901 s on 32 vCPUs (Intel Xeon 6975P-C).", "r²SCAN relaxation of the perfect supercell, and band edges in the primitive cell, in our DFT code (144 atoms): 20 s on 32 vCPUs (AMD EPYC)."]}